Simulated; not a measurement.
{"formula": "MgSi16O32", "space_group": "P2/m", "property": "surface energy and band edges", "of": {"face": "(1 0 0)", "terminations": ["half a plane of O, with Mg at 0.23 Å beneath it as cut", "half a plane of O, with O at 1.01 Å, 2 Si at 1.13 Å, 2 Si at 1.31 Å and O at 1.46 Å beneath it as cut"]}, "method": {"name": "r²SCAN on a slab", "program": "dft"}, "notes": ["The cut leaves half of one plane on each side, and a face that ends in a whole plane can have very different values.", "The slab's two sides differ, so its energy and stress are their means, and any pair of numbers is in the order of the terminations.", "The slab is bare and stoichiometric. A learned potential (PET-OMat) chose its cut.", "The remaining notes are on the crystal's structure and ground state.", "The gap in r²SCAN is typically 20 to 30% too narrow, by our tests."], "caution": "Some of these results are doubtful; see the notes after them.", "structure": {"cell": {"a": 9.867, "b": 8.345, "c": 10.042, "beta": 90.14}, "sites": [["Mg", "1a", 0, 0, 0], ["Si", "4o", 0.1383, 0.1877, 0.6545], ["Si", "4o", 0.1558, 0.3127, 0.3689], ["Si", "4o", 0.3451, 0.3128, 0.8671], ["Si", "4o", 0.3637, 0.1878, 0.1556], ["O", "2m", 0.1714, 0, 0.6365], ["O", "2m", 0.3323, 0, 0.1365], ["O", "2n", 0.1258, 0.5, 0.344], ["O", "2n", 0.3748, 0.5, 0.8424], ["O", "4o", 0.0233, 0.2104, 0.3274], ["O", "4o", 0.1899, 0.284, 0.5245], ["O", "4o", 0.2144, 0.2575, 0.7835], ["O", "4o", 0.2833, 0.2561, 0.282], ["O", "4o", 0.3166, 0.284, 0.0237], ["O", "4o", 0.4755, 0.2105, 0.8202]], "relaxed_in": "r²SCAN", "starting_structure": "a calculated one from the Materials Project", "slab": {"atoms": 147, "thickness_A": 29.6, "surface_cell": {"a": 8.35, "b": 10.04, "gamma": 90.0}}}, "values": {"mean_surface_energy_J_per_m2": null, "ionisation_energy_eV": null, "electron_affinity_eV": null}, "ground_state": {"method": "r²SCAN", "program": "dft", "energy_above_hull_meV_per_atom": 87, "magnetic_order": "none"}, "notes_on_the_results": {"notes": ["As cut, the slab has an electric field inside, from a polar cut or from charge that passes between its sides, and it wasn't relaxed. Another termination of this face needn't have one. Such a field tilts a slab's levels, and makes its energy depend on its thickness. So its figures are unreliable, and none is given as a value.", "The cut breaks 4.8 Si–O (1.62 Å) bonds per nm², besides 8.4 Mg–O (3.55 to 4.03 Å) contacts, for the two new faces together."], "on_the_method": {"known_error": "None applies, since it gives no value."}}, "run_times": {"this_property": ["The learned potential PET-OMat, first guess at the structure, which DFT may not use (49 atoms): 15 s on 4 vCPUs (AMD EPYC).", "The learned potential PET-OMat, screening and relaxations of candidate slabs, 6 runs: from 9 s (at most 128 atoms) to 21 min (at most 128 atoms, 9 faces) on 16 vCPUs (AMD EPYC), summing to 50 min.", "r²SCAN relaxation in a fixed cell, 7 runs (cell with vacuum): from 37 s (98 atoms, 4 k-points, 6 steps) to 3.6 min (147 atoms, 12 k-points, 9 steps) on 16 vCPUs (AMD EPYC), summing to 15 min.", "r²SCAN single point, 19 runs: from 11 s (49 atoms, 18 k-points) to 16 min (245 atoms, 21 k-points, cell with vacuum) on 16 vCPUs (AMD EPYC), summing to 57 min.", "r²SCAN single point with band energies, 5 runs: from 9 s (49 atoms, 12 k-points, bands at 1 k-point) to 8.8 min (147 atoms, 30 k-points, bands at 14 k-points, cell with vacuum) on 16 vCPUs (AMD EPYC), summing to 18 min.", "HSE06 single point with band energies (49 atoms, 12 k-points, bands at 4 k-points): 30 s on 32 vCPUs (AMD EPYC).", "HSE06 single point, 2 runs (98 atoms, 4 k-points, cell with vacuum): 91 s to 4.0 min each on 16 vCPUs (AMD EPYC).", "Together these used 39 vCPU-hours.", "These runs were for 5 cuts of its faces together."]}}